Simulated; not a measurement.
{"formula": "Pd2AuAl2", "space_group": "Cmc2_1", "property": "orbital make-up of the electronic states", "method": {"name": "r²SCAN, with Löwdin's projections of the states", "program": "our DFT code", "known_error": "In our tests on 61 crystals, our DFT code and VASP agreed within 0.05 eV on a centre and 1 point on a share nine times in ten, but another choice of orbitals often changes a share by 10 to 60% of itself, and typically moves a centre by 0.1 eV, or by 0.3 for an early metal's d and 0.7 for a metal's p."}, "notes": ["Our DFT code projects the states on free atoms' orbitals, made orthogonal by Löwdin's method, and our own script averages over energy, so counts and shares are approximate.", "A shell's centre is the mean energy of the middle 80% of its filled states, over all its element's atoms, and its marks are the means around their 10% and 90% points. Its count includes its share of the bonds, so a formally empty shell has one too.", "Energies are from the Fermi level, and states are counted down to −12 eV, or −17 for Al 3p. A shell may have gaps between its marks, so its centre is a mean and needn't be a level. Weight in a distant band can pull a mark far out, and the centre too.", "Densities of states are of both spins, and are converged to about 5%, except beside narrow peaks and in dips. Those at the Fermi level are averaged over about 0.1 eV, so beside a steep edge they take in its tail.", "The rest of the states lies in shells that aren't named, such as most elements' outer s, or in no orbital, as between the atoms. Most metals' empty p shells aren't projected on, so their neighbours' counts and shares take in part of that weight.", "These states are calculated without spin–orbit coupling, which would split Au 5d."], "structure": {"cell": {"a": 4.117, "b": 13.746, "c": 5.416}, "sites": [["Pd", "4a", 0, 0.026, 0], ["Pd", "4a", 0, 0.1741, 0.3923], ["Au", "4a", 0, 0.3746, 0.2332], ["Al", "4a", 0, 0.2113, 0.9342], ["Al", "4a", 0, 0.4298, 0.7516]], "relaxed_in": "r²SCAN", "starting_structure": "a calculated one from the Alexandria database"}, "values": {"filled_shells": {"Pd 4d": {"electrons_per_atom": 9.4, "centre_eV": -3.55, "lower_mark_eV": -5.7, "upper_mark_eV": -1.9}, "Au 5d": {"electrons_per_atom": 9.6, "centre_eV": -5.6, "lower_mark_eV": -6.9, "upper_mark_eV": -3.2}, "Al 3p": {"electrons_per_atom": 2.2, "centre_eV": -4.12, "lower_mark_eV": -7.7, "upper_mark_eV": -0.6}}, "states_at_the_fermi_level_per_eV_per_atom": 0.32, "mean_states_per_eV_per_atom_in_ranges_from_the_fermi_level": {"−1.5 to 0 eV": 0.34, "−0.3 to 0 eV": 0.32, "0 to 0.3 eV": 0.31, "0 to 1.5 eV": 0.26}, "shares_at_the_fermi_level_percent": {"Al 3p": 45, "Pd 4d": 26, "Au 5d": 6, "the rest": 23}, "states_at_the_fermi_level_per_eV_per_atom_of_its_element": {"Pd 4d": 0.2, "Au 5d": 0.092, "Al 3p": 0.36}}, "ground_state": {"method": "r²SCAN", "program": "our DFT code", "energy_above_hull_meV_per_atom": 81, "magnetic_order": "none"}, "notes_on_the_results": {"notes": ["Within 1.5 eV of the Fermi level the density of states, per eV and atom and averaged over about 0.1 eV, is highest (0.43) at −1.00 eV. Within 1.5 eV of the Fermi level it is lowest (0.20) at +1.20 eV."]}, "run_times": {"this_property": ["Our DFT code, r²SCAN single point with density of states (10 atoms, 567 k-points, 3,468-point k-mesh for the density of states): 83 s on 16 vCPUs (Intel Xeon)."]}}